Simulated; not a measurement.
{"formula": "Ba2BiAlS5", "space_group": "Cmc2_1", "property": "electric field gradients and quadrupole couplings", "method": {"name": "r²SCAN+rVV10", "program": "dft", "known_error": "In our tests on 74 crystals, 83 quadrupole couplings of various elements lay typically 10% from the measured ones, and within 25% four times in five, though small ones can be far off."}, "notes": ["The gradients are for atoms at rest. Vzz is the tensor's principal value of largest size. A coupling is the size of eQVzz/h, for the isotope's tabulated quadrupole moment Q (Stone, IAEA, INDC(NDS)-0833, 2021, and for Bi arXiv:2503.19488). A site's number counts its element's sites in the structure's order. The gradients are calculated with harder PAW data than usual, which can change the gradients at elements other than Bi by about a tenth.", "Spin–orbit coupling is left out, which can move the gradients at and beside Bi. In our tests it moved some heavy elements' by next to nothing, and Bi's in Bi₂Se₃ by over half.", "The remaining notes are on the crystal's structure and ground state.", "Without spin–orbit coupling, the gap in r²SCAN+rVV10 of a compound of Pb, Bi or Po can be far wider than the real one, as it is in PbTe and Bi₂Te₃.", "With spin–orbit coupling a gap in r²SCAN+rVV10 is usually too narrow, so it needn't be nearer the real one than the gap without."], "caution": "The crystal's structure or ground state is in some doubt; see the notes after the results.", "values": {"sites": {"Ba1": {"Vzz_1e21_V_per_m2": -8.62, "asymmetry": 0.09, "isotope": "137Ba", "quadrupole_coupling_size_MHz": 49.2, "highest_NQR_line_MHz": 24.6}, "Ba2": {"Vzz_1e21_V_per_m2": 3.92, "asymmetry": 0.74, "isotope": "137Ba", "quadrupole_coupling_size_MHz": 22.4, "highest_NQR_line_MHz": 12.1}, "Bi": {"Vzz_1e21_V_per_m2": -25.1, "asymmetry": 0.12, "Vzz_axis": "towards a neighbouring S", "isotope": "209Bi", "quadrupole_coupling_size_MHz": 256, "highest_NQR_line_MHz": 42.6}, "Al": {"Vzz_1e21_V_per_m2": -1.58, "asymmetry": 0.5, "isotope": "27Al", "quadrupole_coupling_size_MHz": 5.6, "highest_NQR_line_MHz": 1.61}, "S1": {"Vzz_1e21_V_per_m2": 8.64, "asymmetry": 0.19, "isotope": "33S", "quadrupole_coupling_size_MHz": 14.5, "highest_NQR_line_MHz": 7.29}, "S2": {"Vzz_1e21_V_per_m2": -8.41, "asymmetry": 0.35, "isotope": "33S", "quadrupole_coupling_size_MHz": 14.1, "highest_NQR_line_MHz": 7.2}, "S3": {"Vzz_1e21_V_per_m2": -1.57, "asymmetry": 0.65, "isotope": "33S", "quadrupole_coupling_size_MHz": 2.63, "highest_NQR_line_MHz": 1.4}, "S4": {"Vzz_1e21_V_per_m2": 10.2, "asymmetry": 0.22, "isotope": "33S", "quadrupole_coupling_size_MHz": 17.2, "highest_NQR_line_MHz": 8.67}, "S5": {"Vzz_1e21_V_per_m2": 5.04, "asymmetry": 0.34, "isotope": "33S", "quadrupole_coupling_size_MHz": 8.45, "highest_NQR_line_MHz": 4.31}}}, "structure": {"cell": {"a": 4.065, "b": 17.929, "c": 13.096}, "sites": [["Ba", "4a", 0, 0.1133, 0], ["Ba", "4a", 0, 0.1317, 0.3543], ["Bi", "4a", 0, 0.2027, 0.651], ["Al", "4a", 0, 0.4491, 0.2654], ["S", "4a", 0, 0.0264, 0.6791], ["S", "4a", 0, 0.2903, 0.0091], ["S", "4a", 0, 0.3255, 0.3072], ["S", "4a", 0, 0.346, 0.6748], ["S", "4a", 0, 0.4928, 0.9143]], "relaxed_in": "r²SCAN+rVV10", "starting_structure": "a calculated one from the Alexandria database"}, "ground_state": {"method": "r²SCAN+rVV10", "program": "dft", "energy_above_hull_meV_per_atom": 33, "magnetic_order": "none"}, "notes_on_the_results": {"notes": ["Among the atoms of Bi, Vzz lies along 2 different directions.", "By Löwdin's projections, Bi's p orbital along the axis of Vzz holds 0.74 electrons, and the two across it 0.70 each on average. These counts move charge from anions to cations, so they compare only between sites with like neighbours, and to about 0.03 electron. In our tests an imbalance of under 0.2 electron followed the gradient poorly.", "The remaining notes are on the crystal's structure and ground state.", "The crystal lies 33 meV per atom above another structure of this formula, one built by analogy with a form of Ba₂BiGaS₅, in space group Pnma."]}, "run_times": {"this_property": ["r²SCAN+rVV10 single point with electric field gradients (18 atoms, 120 k-points, 800 eV cutoff): 55 s on 16 vCPUs (AMD EPYC).", "r²SCAN+rVV10 single point (18 atoms, 120 k-points): 20 s on 16 vCPUs (AMD EPYC).", "Together these used 20 vCPU-minutes."]}}